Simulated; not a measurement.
{"formula": "CoFe(PO4)2", "space_group": "P2_1/m", "property": "band gap and magnetic moments under pressure", "method": {"name": "r²SCAN+U (U = 2.3 eV on Co and 2.5 eV on Fe), from cells of slightly less and more volume with the shape and atoms relaxed, at 0 K", "program": "dft", "known_error": "In our tests of r²SCAN on nine mostly stiff crystals without moments, the gap's dE/d ln V was on average 1.0 eV from the measured one and its dE/dP 7 meV per GPa, though a soft crystal's error per GPa can be many times that, and those tests say nothing of a magnet's slopes."}, "notes": ["The remaining notes are on the crystal's structure and ground state.", "In our tests on oxides, the gap in r²SCAN with a U missed measured ones by 0.5 eV on average, and was about as often too wide as too narrow.", "r²SCAN+U can choose the wrong magnetic order, or give one to a crystal that really has none."], "caution": "Some of these results are doubtful; see the notes after them.", "values": {"gap_slope_with_pressure_meV_per_GPa": 9.7, "gap_slope_with_log_volume_eV": -0.58, "least_direct_gap_slope_with_log_volume_eV": -0.58, "log_moment_slope_with_log_volume": 0.04, "hydrostatic_bulk_modulus_GPa": 60.2}, "structure": {"cell": {"a": 4.807, "b": 5.821, "c": 9.728, "beta": 91.1}, "sites": [["Co", "2e", 0.0424, 0.25, 0.2274], ["Fe", "2e", 0.4467, 0.25, 0.7289], ["P", "2e", 0.6033, 0.25, 0.4051], ["P", "2e", 0.8929, 0.25, 0.9078], ["O", "2e", 0.2019, 0.25, 0.883], ["O", "2e", 0.2896, 0.25, 0.3759], ["O", "2e", 0.656, 0.25, 0.5587], ["O", "2e", 0.8437, 0.25, 0.0632], ["O", "4f", 0.2604, 0.5449, 0.163], ["O", "4f", 0.2507, 0.544, 0.6671]], "relaxed_in": "r²SCAN+U (U = 2.3 eV on Co and 2.5 eV on Fe)", "starting_structure": "a calculated one from the Materials Project"}, "ground_state": {"method": "r²SCAN+U", "program": "dft", "energy_above_hull_meV_per_atom": 31, "band_gap_eV": 1.58, "magnetic_order": "antiferromagnetic", "kind_of_order_is_decided_in_this_method": false}, "notes_on_the_results": {"notes": ["With 2% less and more volume (steps of 0.02 in ln V), and the shape and atoms relaxed, in the same magnetic order, the pressure changes by +1.24 and −1.17 GPa, which is a bulk modulus of 60.2 GPa. Each 1% of volume changes a by 0.32%, b by 0.45% and c by 0.23%, and the angles too.", "The r²SCAN+U gap changes by +9 meV when squeezed and by −15 meV when stretched, so dE/d ln V is −0.58 eV and dE/dP is 9.7 meV per GPa. The two sides differ, so that slope is rough.", "The gap stays direct, so the least direct gap has nearly the same slope.", "The integral of the spin density's size, which is 0.71 μB per atom, changes by −0.07% when squeezed and by +0.07% when stretched, so d ln m/d ln V is 0.04.", "A slope of under 1 eV in the volume is within the method's error, so even its sign is unsure."]}, "run_times": {"this_property": ["r²SCAN+U relaxation in a fixed cell, 7 runs (48 atoms, 84 k-points, spin-polarised): from 47 s (2 steps) to 2.0 min (6 steps) on 16 vCPUs (AMD EPYC), summing to 10 min.", "r²SCAN+U single point with band energies, 3 runs (48 atoms, 84 k-points, bands at 38 k-points, spin-polarised): 44 to 54 s each on 16 vCPUs (AMD EPYC), summing to 2.5 min.", "Together these used 3.4 vCPU-hours."]}}